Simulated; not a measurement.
{"formula": "Sc2HfZn3", "space_group": "P4/mmm", "property": "magnetic ground state among collinear orders", "method": {"name": "r²SCAN", "program": "dft", "known_error": "On metals with no moment on V to Ni or in an f shell in our tests, it told rightly whether a magnet has a net moment or is an antiferromagnet in 4 of 7, gave moments to 7 of 18 that have no magnetic order, and made weak magnets' moments several times too large. Its competing phases and elements may have used any of our builds. Put on one zero, their energies agreed within 0.13 meV per atom in nine of ten, but about one magnetic run in fifty ended in another state."}, "notes": ["The moments are spins alone, and a site's is that within a sphere whose radius is about 0.4 of its atom's shortest bond.", "The values with spin–orbit coupling rest on a further run, with no atom moved and the spins started along c. All the others leave it out.", "The polarisation is averaged over about 0.1 eV."], "caution": "Some of these results are doubtful; see the notes after them.", "values": {"magnetic_order": "ferromagnetic", "kind_of_order_is_decided_in_this_method": false, "net_moment_μB_per_formula_unit": 0.49, "magnetisation_T": 0.052, "site_moments_μB": {"Sc": 0.09, "Hf": 0.12}, "spin_polarisation_at_fermi_level_percent": 13, "with_spin_orbit": {"net_spin_moment_μB_per_formula_unit": 0.6}, "without_it_on_the_same_k_points": {"net_spin_moment_μB_per_formula_unit": 0.59}, "list_of_orders": [{"order": "parallel spins", "energy_meV_per_magnetic_atom": 0}, {"order": "no moments", "energy_meV_per_magnetic_atom": 2.4}]}, "structure": {"cell": {"a": 3.304, "c": 9.988}, "sites": [["Sc", "2g", 0, 0, 0.332], ["Hf", "1a", 0, 0, 0], ["Zn", "1d", 0.5, 0.5, 0.5], ["Zn", "2h", 0.5, 0.5, 0.1639]], "relaxed_in": "r²SCAN", "starting_structure": "a calculated one from the Alexandria database"}, "ground_state": {"method": "r²SCAN", "program": "dft", "energy_above_hull_meV_per_atom": 15}, "notes_on_the_results": {"notes": ["By their coarse meshes of k-points, the list's energies can be several meV off.", "The magnetic order is undecided, since the lowest states are too close to rank with confidence. One of them has no moments, and the values are for another. DFT often gives a metal weak moments that the real one lacks, so this one's may not be real.", "This is the lowest state found from seven collinear starts. The list's distances and energies, per Sc or Hf atom, are from rougher runs with fewer k-points, on the structure relaxed from parallel spins. With the two compared states relaxed and with the full k-points, the best other state lies 2.1 meV per Sc or Hf atom higher."]}}